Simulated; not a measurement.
{"fragment": "H2", "formula": "H2", "covered_by": "CH3*, 10 in the cell, or 8.6 a nm²", "face": "Al₃Sc(111)", "about": "Part of a network of reactions for the thermal atomic layer deposition of Al3Sc on itself. The slab was cut from the crystal at rev-vdW-DF2's lattice (a = 4.094 Å), and is 7.3 Å thick, with its lowest 50% of atoms held and Al and Sc outermost. In rev-vdW-DF2 it had the lowest surface energy of 9 endings of 5 low-index faces that aren't polar, each in its smallest cell, at chemical potentials midway between those of the film's equilibria with its two neighbouring solids. In rev-vdW-DF2's tests of this slab with Cl, CO and an adatom, a finer k-mesh than the energies' moved an energy of adsorption by up to 0.03 eV (2.3%), a wider cell (where the site was the same) by 0.04 eV (2.8%), and more held layers by 0.11 eV (7.6%), where the percentages are of those energies' mean size.", "method": "Plane-wave PAW DFT in our DFT code. rev-vdW-DF2 made the structures and vibrations, from starts that learned potentials proposed, and r²SCAN+rVV10, optB88-vdW and RPBE are single points on those structures. optB88-vdW is close kin to rev-vdW-DF2, so their agreement shows little. RPBE has no dispersion, so it binds large fragments too weakly, to the slab and to each other. A star marks what is adsorbed. Energies are electronic, with no zero-point energy unless they say so. PET-MAD ran with D3 dispersion. The slab is Al48Sc16, with its lowest 32 atoms held, in a cell of 1.16 nm² by 25 Å, with a dipole correction. Its k-mesh is 2×2 shifted for structures and 3×3 shifted for energies, which are extrapolated from a Gaussian smearing of 0.2 eV. Each energy had a search for lower electronic states. rev-vdW-DF2's also tested for a magnet, and the other methods have spin only where it found one. In a bond or a structure the slab's atoms are marked (s) and the layer's (l), and z is from the slab's highest atom under the layer alone. Atoms count as bonded within 1.22 times the sum of their covalent radii plus 0.1 Å, and hollows of different stacking aren't told apart. Wavenumbers are with the slab held still, so by the reduced mass the stretch of a bond to one of its atoms is too low, by up to about half where that atom is much the lighter. The layer is held still too, so the stretch of a heavy atom's bond to one of its light atoms can be several times too low. The layer's copies are spectators, and whatever the equation names is added to them. Every structure has that same count, which stay whole on the slab but are arranged anew, and its energy is taken against the layer alone, as its own search arranged it, which needn't be the lowest way. What is added can squeeze the spectators into the rest of a small cell, which can cost more than on a wide face at this coverage. Only a metal atom that is added, bare or in a complex, may bond to spectators, and not if one of its ligands is their like. Any other bond to one counts as another species, and so as another step. Whether such a layer would form, or last at a process's temperature, isn't tested here.", "the_layer_alone_in_rev-vdW-DF2": {"copies_by_their_bonds": {"C to 1 Al and 1 Sc": 10}}, "known_errors": ["Against 9 binding energies of H, O and small molecules on Ru, Rh and Ir, derived from measurements, the mean absolute error was 0.33 eV (29% of the mean size) in rev-vdW-DF2, 0.49 (43%) in r²SCAN+rVV10, 0.33 (29%) in optB88-vdW and 0.29 (25%) in RPBE. In rev-vdW-DF2, all of them were too strong. RPBE's error is mostly that of NH₃ and two alkanes, which it binds too weakly or not at all. In rev-vdW-DF2, 7 differences between them of over 0.2 eV (0.61 on average) were 25% off, and 100% had the right sign. So rev-vdW-DF2 missed our pass mark (0.2 eV and 25%, with differences under 50% off and 85% right in sign). Trends between faces are barely tested. No measured case had a halogen, a precursor or a large ligand, or was on Mo or a compound.", "That check is of clean faces. Among spectators only two values were checked, water's binding among O on Ru and CO's barrier to burning among O on Rh (with 0.44 of a layer, against the measured 0.5), and the mean absolute error was 0.18 eV (20% of the mean size) in rev-vdW-DF2, 0.33 (37%) in r²SCAN+rVV10, 0.18 (21%) in optB88-vdW and 0.27 (30%) in RPBE. These are too few for a pass.", "A lower arrangement may exist. A fragment that is no step's reactant has seldom had such a start.", "Of 161 random states and tops on covered faces, a search twice as long from another seed found one lower by over 0.1 eV for 29 (18%), by 1.12 eV at most, and only a higher one for 25. It found one for 1 of the 2 that had none.", "In 14 random cases with no spin in the narrower cells, VASP's r²SCAN+rVV10 gave the saddles' heights over their two ends within 0.008 eV of this program's on average (1.0% of their mean size), and 0.04 eV at worst."], "search": "The learned potential PET-MAD relaxed 56 starts, and then 32 changes to the lowest. The starts brought the free molecule down onto the layer or into a hole in it, or took its poses from the clean face, so a lower form may lie behind a barrier. Another learned potential relaxed the lowest again. DFT relaxed 5 of the proposed structures.", "reaction": "H2(g) → H2*", "its_energy_eV": {"covered": {"rev-vdW-DF2": -0.07, "r²SCAN+rVV10": -0.06, "optB88-vdW": -0.09, "RPBE": 0.02, "range": "0.11 eV, of values near zero (0.03 eV without RPBE)", "signs": "too near zero to tell"}, "clean": {"rev-vdW-DF2": -0.28, "r²SCAN+rVV10": -0.3, "optB88-vdW": -0.27, "RPBE": -0.09}}, "rise_from_the_clean_face_eV": {"rev-vdW-DF2": 0.21, "r²SCAN+rVV10": 0.24, "optB88-vdW": 0.18, "RPBE": 0.11, "range": "0.13 eV, 70% of their mean size (0.06 eV without RPBE)", "signs": "agree"}, "in_rev-vdW-DF2": {"bonded": "it lies clear of the slab", "bonded_on_the_clean_face": "H to 1 Sc (×2)", "bonds_to_the_slab_Å": "none, and the nearest contact is 4.13 Å", "own_bonds_Å": {"H1–H2": 0.75}, "bader_charge_e": -0.01, "bader_charges_e": {"H1": 0.0, "H2": -0.01}, "work_function_eV": {"the_layer_alone": 3.47, "with_it": 3.46}, "wavenumbers_cm-1": "67i 91 105 140 158 4268", "to_the_nearest_spectators_Å": ["H2–H(l) 2.63", "H2–H(l) 2.78", "H1–H(l) 2.91"], "structure_Å": "H1 0.00 0.00 4.28; H2 0.13 0.61 3.86; H(l) 2.01 1.42 2.22; H(l) -2.02 1.45 2.31; H(l) 0.03 -1.74 1.96"}, "notes": ["H2* is bound differently on the clean face (H to 1 Sc (×2)), so the two faces' values are of unlike states."], "run_times": ["a search for a fragment's layers with the learned potential PET-MAD (128 atoms): 4,426 s on 16 vCPUs (AMD EPYC).", "anneals by molecular dynamics, and relaxations with a learned potential, and not DFT (104 atoms): 67 s on one shared H100.", "relaxations with a learned potential, and not DFT, 2 runs (104 to 106 atoms): 1 to 2 s each on one shared H100.", "rev-vdW-DF2 relaxation of a slab in our DFT code, 9 runs (104 to 106 atoms): 49 to 218 s each on 16 vCPUs (AMD EPYC, Intel Xeon).", "rev-vdW-DF2 single point on a slab in our DFT code, with a search for lower electronic states, 3 runs (104 to 106 atoms): 62 to 318 s each on 16 vCPUs (AMD EPYC, Intel Xeon).", "a search for a fragment's poses with the learned potential PET-MAD (66 atoms): 168 s on 16 vCPUs (AMD EPYC).", "a search for a fragment's poses among spectators with the learned potential PET-MAD (106 atoms): 353 s on 16 vCPUs (AMD EPYC).", "r²SCAN+rVV10 single point on a slab in our DFT code, with a search for lower electronic states, 2 runs (104 to 106 atoms): 94 to 99 s each on 16 vCPUs (AMD EPYC).", "optB88-vdW single point on a slab in our DFT code, with a search for lower electronic states, 2 runs (104 to 106 atoms): 35 to 41 s each on 16 vCPUs (AMD EPYC).", "RPBE single point on a slab in our DFT code, with a search for lower electronic states, 2 runs (104 to 106 atoms): 38 to 53 s each on 16 vCPUs (AMD EPYC, Intel Xeon).", "rev-vdW-DF2 force constants of an adsorbate by finite differences in our DFT code (106 atoms): 306 s on 16 vCPUs (Intel Xeon)."]}